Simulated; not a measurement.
{"formula": "Bi2MnTe4", "space_group": "R-3m", "property": "electronic permittivity and Born charges", "method": {"name": "HSE06 perturbation theory, with the ions held, on the structure from r²SCAN+rVV10, in its magnetic order", "program": "dft", "known_error": "In our tests of HSE06 on 15 magnetic insulators, beside four in which it gave no value or didn't finish, the electronic permittivity was typically 6% from the measured one, and no crystal's mean error was much over 10%, except in two compounds of Eu, whose values were 20 and 51% too high, but no tested crystal was made of layers or chains."}, "notes": ["The structure's stability wasn't tested in HSE06.", "The remaining notes are on the crystal's structure and ground state.", "Without spin–orbit coupling, the gap in r²SCAN+rVV10 of a compound of Pb, Bi or Po can be far wider than the real one, as it is in PbTe and Bi₂Te₃.", "With spin–orbit coupling a gap in r²SCAN+rVV10 is usually too narrow, so it needn't be nearer the real one than the gap without.", "r²SCAN+rVV10 can choose the wrong magnetic order, or give one to a crystal that really has none."], "caution": "Some of these results are doubtful; see the notes after them.", "values": {"electronic_permittivity": null, "refractive_index": null, "principal_refractive_indices": null, "birefringence": null, "reflectance_below_the_gap": null, "electronic_polarisability_Å3_per_formula_unit": null, "electronic_permittivity_tensor": null, "born_charges_e": null}, "structure": {"cell": {"a": 4.314, "c": 41.632}, "sites": [["Bi", "6c", 0, 0, 0.4218], ["Mn", "3a", 0, 0, 0], ["Te", "6c", 0, 0, 0.1301], ["Te", "6c", 0, 0, 0.2962]], "relaxed_in": "r²SCAN+rVV10", "starting_structure": "a measured one from the Crystallography Open Database"}, "ground_state": {"method": "r²SCAN+rVV10", "program": "dft", "energy_above_hull_meV_per_atom": 12, "magnetic_order": "antiferromagnetic"}, "notes_on_the_results": {"notes": ["The numbers that follow are only as calculated, and are too unsure to count as results. The response to a field didn't converge with the k-points of our usual mesh, and a run on a finer one gave no result.", "Electronic permittivity ε∞, with the ions held: 16.93 in the plane of a and b and 13.72 along c, with a mean of 15.86. Well below the gap and above the vibrations, the mean gives a refractive index of 3.982, and the birefringence is 0.410, with the lower index for a field along c.", "Born charges in e, as means over directions: Bi +5.25 (principal values +2.79, +6.48 and +6.48), Mn +3.64 (principal values +3.11, +3.91 and +3.91), Te1 −2.81 (principal values −3.74, −3.74 and −0.96), Te2 −4.26 (principal values −4.69, −4.69 and −3.38).", "Where the gap without exact exchange is narrow or closed, as it is here, HSE06's electronic permittivity can be far off.", "Spin–orbit coupling closes the gap in r²SCAN+rVV10, so these values, which leave it out, may be far off."]}, "run_times": {"this_property": ["HSE06 single point (14 atoms, 25 k-points, spin-polarised): 39 s on 16 vCPUs (AMD EPYC).", "HSE06 DFPT permittivity and Born charges with their ground state (14 atoms, 25 k-points, spin-polarised): 48 min on 32 vCPUs (AMD EPYC).", "PBEsol+U single point, 2 runs (14 atoms, spin-polarised): 22 s (100 k-points) and 32 s (49 k-points) on 4 vCPUs (Intel Xeon).", "PBEsol+U single point with band energies, 2 runs (14 atoms, 100 k-points, spin-polarised): 17 s (bands at 27 k-points) and 23 s (bands at 58 k-points) on 16 vCPUs (AMD EPYC).", "PBEsol+U single point with band energies (14 atoms, 100 k-points, bands at 6 k-points, spin-polarised): 25 s on 4 vCPUs (Intel Xeon).", "HSE06 DFPT permittivity and Born charges with their ground state, unfinished (14 atoms, 64 k-points, spin-polarised): 10 h on 32 vCPUs (AMD EPYC).", "Together these used 346 vCPU-hours."]}}